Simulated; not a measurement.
{"material": "amorphous SiO₂/largely crystalline HfO₂ with an oxide layer of 75% Sn and 25% Ga", "family": "dipole layers between amorphous silica and largely crystalline hafnia", "design": {"dopant": "Sn", "codopant": "Ga", "share": 25}, "added_cations_1e14_per_cm2": {"Ga": 1.81, "Sn": 5.44}, "method": "Learned potentials made this structure. NEP89 quenched the two films, and PET-MAD relaxed them, and then, with every mass set to 25 u, melted the middle of the stack at 5000 K, held it at 3200 K for 4.5 ps, cooled it to 1400 K in 9 ps and then to 100 K, and relaxed it. r²SCAN at 500 eV (PAW, Γ point, dipole correction) then relaxed it for up to 12 steps, towards 0.12 eV/Å. Atoms tagged 0 stayed where the potentials put them, and those tagged 2 moved as one body. The undoped stacks' and crystalline oxides' values were calculated beforehand in the DFT code, with the same PAW files. A threshold shift is the vacuum step of a blank, which is the same stack with a layer of HfO₂, less this stack's.", "check_against_measurements": "This method missed its check: for six elements, differences between mean shifts were 0.32 V off, where 0.25 was allowed and predicting no change gives 0.44. That supports a large change's direction, and not its size. The other quantities are unchecked. No measured shift was compared for Ga. No measured shift was compared for Sn.", "limits": "There is no silicon channel, gate metal or fixed charge, and the layer was put at the interface by hand. The potentials have no explicit long-range electrostatics. PET-MAD's energies favour large dipoles more than r²SCAN's do, so it probably exaggerates differences between layers. The slab's free faces can set its gap. The melt's height is fixed by an assumed volume for each oxide, which the added thickness mostly repeats.", "note": "This is one small glass. Its step scatters from glass to glass by 0.6 to 1.2 V, depending on the layer, so only the mean of many is a prediction. A state's shares are as the DFT code divides it among the atoms, and another division would give other shares.", "zero_of_the_shifts": "The blank only adds HfO₂ to HfO₂, which should shift nothing, yet its vacuum step lies 0.26 ± 0.05 V from that of the stack with no layer, for an unknown cause. So the zero of these shifts is unsure by about that much, and those from the blank were mostly more negative than the measured ones.", "threshold_shift_of_all_cells_V": {"mean": 0.114, "standard_error": 0.069, "cells": 120, "mean_from_the_stack_with_no_layer": 0.375}, "r2SCAN": {"vacuum_step_hafnia_less_silica_eV": -1.486, "slab_gap_eV": 3.067, "highest_filled_state_shares": {"O": 0.96, "Si": 0.0, "Hf": 0.04, "Ga": 0.0, "Sn": 0.0}, "lowest_empty_state_shares": {"O": 0.6, "Si": 0.04, "Hf": 0.03, "Ga": 0.01, "Sn": 0.32}, "threshold_shift_V": -0.291, "largest_force_left_eV_per_angstrom": 0.107, "dopants": {"Ga": {"effective_coordination_number": 4.4, "oxygen_bond_angstrom": 1.885, "share_of_its_oxygens_on_Si": 0.22, "share_of_its_oxygens_on_Hf": 0.89}, "Sn": {"effective_coordination_number": 4.98, "oxygen_bond_angstrom": 2.032, "share_of_its_oxygens_on_Si": 0.65, "share_of_its_oxygens_on_Hf": 0.3}}, "Si_O_Si_bridges": 35, "oxygens_on_one_Si": 26, "O_O_bonds": 0}, "structure_from_the_learned_potentials": {"cell_angstrom": [10.5, 10.5, 30.0], "elements": "O O Si O Si Si Si O O O O Si O O O O O O O Si O Si O Si O Si Si O O Si O Si O O O O O Si O O Si O Si Si O O Si O O O O Si Si O O O Si O Si O O O O O O O O Si O Si Si O O O O O Hf O O Hf Hf Hf O O Hf O O O O O Hf O O Hf Hf Hf Hf O O O O O Hf O Hf O O O Hf O O O O O O O Hf Hf Hf Hf Hf O Hf Hf O O O O O O Hf O O Hf O O O Hf O O Hf O O O Ga O Sn O Ga O O O O O O Sn O Sn O Sn O O O Sn O O Sn", "tags": "10101110010010010110101010010010010000111011101000000100111001110110001011212111111121122221121212111121122121122222111111212111111121111221111111111111111111111111111", "positions_angstrom": [[5.88, 6.207, 13.092], [4.858, 1.587, 7.866], [4.923, 6.781, 9.731], [4.294, 5.002, 6.945], [2.387, 4.868, 14.514], [2.869, 1.392, 11.664], [1.11, 2.234, 15.388], [9.667, 4.363, 6.349], [8.791, 8.791, 8.492], [3.984, 5.122, 14.653], [9.619, 6.216, 8.012], [8.195, 3.984, 6.97], [4.16, 5.899, 10.916], [8.882, 0.385, 5.398], [7.023, 5.058, 6.614], [9.962, 4.012, 10.639], [2.601, 3.229, 6.133], [1.59, 2.28, 11.288], [8.949, 0.389, 10.05], [2.325, 1.642, 6.234], [10.035, 2.512, 15.976], [7.65, 1.052, 6.244], [4.867, 9.956, 14.109], [9.894, 7.629, 8.749], [2.189, 0.128, 12.623], [5.708, 5.776, 7.202], [1.197, 8.036, 6.473], [8.415, 7.074, 12.501], [0.794, 8.129, 8.07], [0.125, 5.529, 6.919], [5.543, 7.805, 10.871], [8.999, 10.402, 8.498], [2.305, 1.253, 7.837], [1.982, 0.872, 15.594], [0.942, 1.291, 5.491], [7.701, 0.554, 7.796], [5.988, 5.991, 8.789], [3.509, 1.893, 8.744], [1.921, 3.624, 15.475], [1.713, 6.251, 15.084], [4.097, 4.766, 18.508], [0.524, 9.231, 5.62], [4.8, 6.912, 12.058], [8.098, 1.103, 11.24], [4.388, 3.88, 17.194], [8.339, 3.732, 8.567], [3.297, 1.076, 18.399], [3.242, 3.494, 8.753], [4.696, 9.592, 7.31], [5.389, 7.23, 6.54], [7.774, 2.646, 6.191], [4.857, 0.524, 6.609], [4.173, 8.086, 7.218], [7.541, 5.083, 10.764], [3.883, 7.493, 8.711], [3.593, 0.827, 5.625], [8.418, 3.883, 10.15], [6.971, 9.838, 16.805], [0.749, 7.35, 14.407], [1.544, 5.079, 7.579], [6.196, 0.616, 5.71], [9.882, 9.243, 12.03], [3.531, 1.132, 10.183], [10.056, 7.308, 10.33], [0.556, 6.672, 5.852], [6.76, 0.446, 11.848], [6.794, 3.688, 13.659], [10.387, 0.167, 5.978], [2.803, 8.039, 6.357], [2.924, 4.26, 7.348], [9.784, 7.642, 11.89], [10.269, 0.291, 7.588], [5.066, 2.816, 21.365], [8.508, 1.001, 21.815], [6.102, 4.577, 22.778], [0.664, 4.576, 20.539], [1.828, 6.324, 23.755], [5.028, 6.333, 21.374], [1.902, 4.594, 13.013], [1.61, 6.361, 19.835], [8.336, 8.962, 15.756], [9.164, 4.579, 19.853], [6.98, 8.155, 14.66], [8.461, 8.088, 21.809], [9.513, 1.075, 23.533], [10.062, 2.861, 18.948], [9.598, 10.213, 14.911], [6.101, 1.077, 22.786], [8.299, 2.825, 23.88], [3.157, 8.075, 23.717], [6.99, 6.33, 22.16], [3.706, 8.431, 15.874], [3.228, 4.262, 19.829], [1.828, 9.821, 23.759], [4.067, 8.076, 21.868], [6.991, 2.826, 22.161], [5.225, 7.372, 14.831], [8.297, 6.319, 23.876], [0.376, 7.932, 20.469], [7.321, 0.94, 14.624], [5.42, 7.739, 18.056], [3.112, 6.064, 18.19], [9.515, 4.576, 23.52], [7.398, 3.099, 16.097], [6.81, 6.295, 18.057], [3.153, 1.073, 23.706], [0.076, 2.817, 22.817], [10.018, 9.878, 19.048], [6.991, 9.827, 22.164], [7.668, 9.867, 20.147], [2.56, 2.84, 21.887], [8.296, 9.821, 23.886], [0.075, 6.323, 22.82], [0.075, 9.821, 22.828], [6.1, 8.077, 22.787], [0.788, 4.57, 24.593], [4.102, 4.554, 21.883], [4.117, 1.075, 21.904], [9.01, 1.107, 19.801], [1.546, 2.768, 19.978], [5.439, 4.003, 15.497], [10.449, 5.863, 18.656], [9.513, 8.075, 23.529], [8.897, 8.323, 19.791], [3.155, 4.577, 23.705], [2.539, 6.268, 21.815], [7.994, 1.491, 18.018], [3.027, 8.083, 19.989], [7.898, 2.897, 20.332], [7.798, 6.47, 19.965], [3.491, 8.117, 17.894], [2.48, 9.799, 21.843], [0.788, 1.075, 24.602], [6.429, 1.164, 16.71], [6.15, 5.914, 16.07], [0.601, 2.042, 13.816], [8.509, 4.778, 21.801], [1.827, 2.822, 23.753], [0.786, 8.07, 24.6], [4.772, 1.064, 17.801], [1.413, 9.673, 19.953], [0.403, 6.953, 12.887], [2.66, 10.058, 18.238], [0.577, 1.052, 20.487], [8.842, 3.045, 17.398], [7.682, 2.568, 10.746], [5.676, 1.121, 13.398], [3.219, 1.176, 20.044], [10.372, 7.103, 17.319], [9.344, 4.18, 13.438], [5.023, 9.817, 21.349], [8.243, 4.704, 18.003], [3.933, 7.623, 13.202], [1.317, 8.881, 14.32], [8.597, 7.777, 17.678], [7.635, 5.288, 12.691], [5.103, 2.053, 15.195], [8.476, 2.562, 14.357], [9.172, 1.416, 12.499], [2.988, 9.921, 14.564], [5.569, 5.134, 19.036], [4.054, 1.947, 12.606], [9.998, 7.401, 15.505], [0.126, 0.042, 13.258], [2.185, 2.223, 18.1], [1.371, 7.884, 18.008], [0.446, 3.526, 12.256]]}, "structure_after_r2SCAN": {"cell_angstrom": [10.5, 10.5, 30.0], "elements": "O O Si O Si Si Si O O O O Si O O O O O O O Si O Si O Si O Si Si O O Si O Si O O O O O Si O O Si O Si Si O O Si O O O O Si Si O O O Si O Si O O O O O O O O Si O Si Si O O O O O Hf O O Hf Hf Hf O O Hf O O O O O Hf O O Hf Hf Hf Hf O O O O O Hf O Hf O O O Hf O O O O O O O Hf Hf Hf Hf Hf O Hf Hf O O O O O O Hf O O Hf O O O Hf O O Hf O O O Ga O Sn O Ga O O O O O O Sn O Sn O Sn O O O Sn O O Sn", "tags": "10101110010010010110101010010010010000111011101000000100111001110110001011212111111121122221121212111121122121122222111111212111111121111221111111111111111111111111111", "positions_angstrom": [[6.184, 6.533, 13.043], [4.858, 1.587, 7.866], [4.98, 6.855, 9.722], [4.294, 5.002, 6.945], [2.709, 5.054, 14.373], [3.134, 1.551, 11.639], [1.437, 2.449, 15.264], [9.667, 4.363, 6.349], [8.791, 8.791, 8.492], [4.303, 5.301, 14.476], [9.619, 6.216, 8.012], [8.195, 3.984, 6.97], [4.307, 6.077, 11.024], [8.882, 0.385, 5.398], [7.023, 5.058, 6.614], [10.2, 4.097, 10.488], [2.601, 3.229, 6.133], [1.861, 2.438, 11.23], [9.023, 0.475, 10.016], [2.325, 1.642, 6.234], [10.391, 2.79, 15.872], [7.65, 1.052, 6.244], [5.18, 10.247, 14.173], [9.894, 7.629, 8.749], [2.48, 0.31, 12.6], [5.708, 5.776, 7.202], [1.197, 8.036, 6.473], [8.704, 7.302, 12.572], [0.794, 8.129, 8.07], [0.125, 5.529, 6.919], [5.697, 7.952, 10.734], [8.999, 10.402, 8.498], [2.305, 1.253, 7.837], [2.295, 1.086, 15.491], [0.942, 1.291, 5.491], [7.701, 0.554, 7.796], [5.988, 5.991, 8.789], [3.509, 1.893, 8.744], [2.283, 3.816, 15.344], [2.033, 6.422, 14.978], [4.534, 5.163, 18.428], [0.524, 9.231, 5.62], [5.036, 7.167, 12.036], [8.307, 1.254, 11.242], [4.77, 4.257, 17.123], [8.339, 3.732, 8.567], [3.738, 1.487, 18.331], [3.242, 3.494, 8.753], [4.696, 9.592, 7.31], [5.389, 7.23, 6.54], [7.774, 2.646, 6.191], [4.857, 0.524, 6.609], [4.173, 8.086, 7.218], [7.84, 5.3, 10.689], [3.883, 7.493, 8.711], [3.593, 0.827, 5.625], [8.62, 4.011, 10.111], [7.43, 10.209, 16.794], [1.074, 7.529, 14.315], [1.544, 5.079, 7.579], [6.196, 0.616, 5.71], [10.23, 9.415, 11.946], [3.678, 1.136, 10.164], [10.148, 7.37, 10.321], [0.556, 6.672, 5.852], [6.987, 0.615, 11.896], [7.1, 3.953, 13.59], [10.387, 0.167, 5.978], [2.803, 8.039, 6.357], [2.924, 4.26, 7.348], [10.048, 7.82, 11.866], [10.269, 0.291, 7.588], [5.534, 3.255, 21.273], [8.96, 1.437, 21.728], [6.563, 5.015, 22.688], [1.107, 4.983, 20.468], [2.288, 6.762, 23.665], [5.493, 6.771, 21.272], [2.192, 4.798, 12.878], [2.054, 6.772, 19.77], [8.729, 9.289, 15.714], [9.614, 4.99, 19.76], [7.351, 8.536, 14.619], [8.919, 8.503, 21.714], [9.973, 1.513, 23.442], [10.506, 3.278, 18.842], [9.998, 10.504, 14.859], [6.562, 1.515, 22.695], [8.759, 3.263, 23.789], [3.618, 8.513, 23.626], [7.451, 6.767, 22.07], [4.013, 8.674, 15.812], [3.68, 4.671, 19.755], [2.288, 10.259, 23.668], [4.531, 8.514, 21.788], [7.452, 3.264, 22.07], [5.621, 7.742, 14.78], [8.757, 6.757, 23.785], [0.833, 8.35, 20.404], [7.671, 1.226, 14.587], [5.858, 8.1, 17.868], [3.563, 6.472, 18.137], [9.975, 5.013, 23.43], [7.801, 3.443, 16.009], [7.26, 6.67, 17.948], [3.614, 1.511, 23.616], [0.537, 3.255, 22.726], [10.471, 10.288, 18.975], [7.452, 10.265, 22.073], [8.128, 10.278, 20.066], [3.026, 3.271, 21.804], [8.757, 10.259, 23.796], [0.536, 6.76, 22.729], [0.536, 10.259, 22.738], [6.561, 8.515, 22.697], [1.248, 5.008, 24.502], [4.566, 4.99, 21.802], [4.584, 1.517, 21.823], [9.465, 1.515, 19.72], [2.0, 3.182, 19.895], [5.779, 4.343, 15.406], [10.873, 6.292, 18.608], [9.974, 8.513, 23.438], [9.358, 8.729, 19.706], [3.616, 5.015, 23.614], [3.003, 6.694, 21.728], [8.428, 1.887, 17.96], [3.47, 8.501, 19.914], [8.353, 3.323, 20.244], [8.22, 6.887, 19.86], [3.928, 8.515, 17.843], [2.948, 10.232, 21.758], [1.248, 1.513, 24.512], [6.865, 1.522, 16.673], [6.522, 6.238, 15.953], [0.893, 2.271, 13.705], [8.968, 5.215, 21.706], [2.287, 3.26, 23.663], [1.247, 8.507, 24.51], [5.223, 1.457, 17.766], [1.858, 10.09, 19.892], [0.702, 7.12, 12.804], [3.112, 10.464, 18.187], [1.025, 1.475, 20.413], [9.265, 3.43, 17.301], [7.904, 2.758, 10.846], [5.962, 1.397, 13.412], [3.678, 1.624, 19.968], [10.817, 7.474, 17.228], [9.65, 4.395, 13.298], [5.487, 10.253, 21.258], [8.694, 5.102, 17.88], [4.25, 7.974, 13.178], [1.639, 9.051, 14.225], [9.031, 8.158, 17.596], [7.906, 5.527, 12.612], [5.467, 2.371, 15.161], [8.826, 2.82, 14.279], [9.455, 1.558, 12.425], [3.282, 10.101, 14.498], [6.022, 5.515, 18.92], [4.339, 2.139, 12.527], [10.344, 7.64, 15.427], [0.437, 0.257, 13.158], [2.615, 2.612, 18.019], [1.805, 8.267, 17.925], [0.734, 3.743, 12.119]]}, "run_times": ["melt and quench of 2 cells with the learned potential PET-MAD, 64 runs (167 atoms): 2,105 to 6,058 s each on 4 vCPUs (AMD EPYC, Intel Xeon).", "r²SCAN relaxation, 128 runs (167 atoms): 113 to 1,350 s each on 16 vCPUs (AMD EPYC, Intel Xeon).", "HSE06 single point, 4 runs (167 atoms): 551 to 1,048 s each on 16 vCPUs (Intel Xeon)."]}